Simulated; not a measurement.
{"formula": "Na2CrO4", "space_group": "Cmcm", "property": "large polarons", "method": {"name": "r²SCAN, by Fröhlich's model and Feynman's solution of it, from the band masses, the Born charges and the vibrations at Γ", "program": "dft", "known_error": "In our tests on six simple semiconductors and halides, the electrons' coupling lay within 20% of the value that follows from measurements in five (listed by Devreese, arXiv:cond-mat/0004497) and was half of it in CuCl (whose measured phonon we took from memory), and holes, edges of d or f bands and compounds of Pb, Bi or Po weren't tested."}, "notes": ["Masses are in electron masses, at the polar phonons' energy from each band edge, and α is the Fröhlich coupling. The model leaves out short-range forces, which can trap a carrier whatever its α.", "Here k is in the reciprocal vectors of the cell that is given.", "The remaining notes are on the crystal's structure and ground state.", "In a chromate or an alkali metal's vanadate, the gap in r²SCAN can be too wide, as four were by 15 to 23% in our tests."], "caution": "Some of these results are doubtful; see the notes after them.", "values": {"electron_frohlich_coupling": null, "electron_polaron_binding_meV": null, "electron_polaron_mass_m_e": null, "hole_frohlich_coupling": null, "hole_polaron_binding_meV": null, "hole_polaron_mass_m_e": null, "mean_longitudinal_polar_phonon_meV": null}, "structure": {"cell": {"a": 5.839, "b": 9.152, "c": 7.085}, "sites": [["Na", "4a", 0, 0, 0], ["Na", "4c", 0, 0.3139, 0.25], ["Cr", "4c", 0, 0.6458, 0.25], ["O", "8f", 0, 0.2506, 0.5629], ["O", "8g", 0.2297, 0.5405, 0.25]], "relaxed_in": "r²SCAN", "starting_structure": "a measured one from the Crystallography Open Database"}, "ground_state": {"method": "r²SCAN", "program": "dft", "energy_above_hull_meV_per_atom": 0, "magnetic_order": "none"}, "notes_on_the_results": {"notes": ["A polar vibration is so soft that the coupling depends on small errors in the forces. The lowest polar one lies at 31 cm⁻¹, and its kinetic energy is 61% O and 36% Na. Adding (2.5 meV)² to the square of each vibration's energy changes the coupling by more than our limit of 8%.", "ε∞ is 2.76 and ε₀ is too large to be sure of, and 1/ε∞ − 1/ε₀, as a mean over directions, is 0.271. The longitudinal polar modes that screen most lie between 6 and 124 meV. One mean stands for them only roughly. Of all this, only ε∞ counts as a value.", "Electrons, at the zone-boundary point k = (0, 1, 0): the conductivity mass is 3.4, and α uses ⟨√m⟩² = 3.7. Summed over the polar modes, α is 14.22, and with a mean phonon of 25 meV the length √(ħ/2mω) is 6.4 Å. The polaron is bound by 611 meV, and its mass is 3200. By direction and band, the masses run from about 2.2 to 9.3 or more, so one mass stands for them only roughly. The polaron's binding and mass are unsure, since so strongly coupled a carrier may well trap itself and hop, which a large polaron's model doesn't describe. None of these numbers for the electrons counts as a value, since they rest on that soft vibration, and since in r²SCAN another valley at Γ, or a flat stretch of the band, lies within 0.05 eV of their edge, and the model leaves that out.", "Holes, at the zone-boundary point k = (0, 1, 0): the conductivity mass is 3.4, and α uses ⟨√m⟩² = 3.5. Summed over the polar modes, α is 13.14, and with a mean phonon of 26 meV the length √(ħ/2mω) is 6.5 Å. The polaron is bound by 543 meV, and its mass is 1800. The polaron's binding and mass are unsure, since so strongly coupled a carrier may well trap itself and hop, which a large polaron's model doesn't describe. Another valley at a point near k = (0, 0, 0.39), 0.12 eV further from the gap, is left out. None of these numbers for the holes counts as a value, since they rest on that soft vibration."]}, "run_times": {"this_property": ["r²SCAN DFPT Γ-point phonons, permittivity and Born charges with their ground state (14 atoms, 48 k-points, further k-points of its own for the field's response): 23 s on 16 vCPUs (AMD EPYC).", "r²SCAN single point with band energies, 6 runs (14 atoms, 48 k-points): from 5 s (bands at 4 k-points) to 10 s (bands at 18 k-points) on 4 vCPUs (AMD EPYC), summing to 45 s.", "Together these used 9.1 vCPU-minutes."]}}